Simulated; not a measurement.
{"formula": "La2Ag7Al3", "space_group": "P2/m", "property": "relaxed structure and formation energy", "method": {"name": "r²SCAN", "program": "dft", "known_error": "On alloys and other crystals with few anions or none in our tests, it missed measured formation enthalpies by 0.05 eV per atom and volumes by 1.5% on average. Its competing phases and elements may have used any of our builds. Put on one zero, their energies agreed within 0.13 meV per atom in nine of ten, but about one magnetic run in fifty ended in another state."}, "notes": ["A learned potential took the relaxation's first steps, and DFT finished it. No distortion of lower symmetry was looked for, except any that an order of spins or orbitals brings, so the crystal may be unstable against one.", "The hull is built from a list of measured and predicted phases of these elements, in the same method. Most of those were relaxed by a learned potential and then loosely by DFT, which in a few left the potential's cell as it was.", "In our tests the cohesive energies of 22 transition metals missed by 0.4 eV per atom on average, and a compound carries its elements' errors in proportion.", "The states at the Fermi level are averaged over about 0.1 eV.", "A label such as Ag1 counts that element's sites, in the structure's order.", "The formation energy is relative to double hcp La, fcc Ag and fcc Al.", "Our list of phases has no other structure of this formula, so none was compared."], "structure": {"cell": {"a": 5.678, "b": 4.553, "c": 9.474, "beta": 90.66}, "sites": [["La", "2m", 0.243, 0, 0.7482], ["Ag", "1b", 0, 0.5, 0], ["Ag", "1e", 0.5, 0.5, 0], ["Ag", "1f", 0, 0.5, 0.5], ["Ag", "2m", 0.2535, 0, 0.0943], ["Ag", "2m", 0.2693, 0, 0.4113], ["Al", "1h", 0.5, 0.5, 0.5], ["Al", "2n", 0.2479, 0.5, 0.2489]], "relaxed_in": "r²SCAN", "before_relaxation": {"source": "a guess, made by putting other elements into another crystal's structure, and relaxing or resizing it with learned potentials", "space_group": "P2/m", "cell": {"a": 5.635, "b": 4.54, "c": 9.495, "beta": 90.4}, "sites": [["La", "2m", 0.2489, 0, 0.7499], ["Ag", "1b", 0, 0.5, 0], ["Ag", "1e", 0.5, 0.5, 0], ["Ag", "1f", 0, 0.5, 0.5], ["Ag", "2m", 0.2491, 0, 0.0934], ["Ag", "2m", 0.2621, 0, 0.4129], ["Al", "1h", 0.5, 0.5, 0.5], ["Al", "2n", 0.2507, 0.5, 0.2481]]}}, "values": {"formation_energy_eV_per_atom": -0.313, "energy_above_hull_meV_per_atom": 4, "cohesive_energy_eV_per_atom": 3.54, "band_gap_eV": 0.0, "states_at_fermi_level_per_eV_per_atom": 0.43, "unenhanced_sommerfeld_coefficient_mJ_per_K2_per_mol_of_atoms": 1.01, "density_g_per_cm3": 7.55, "volume_Å3_per_atom": 20.41, "magnetic_order": "none", "dimensions_of_bonding": 3, "is_polar": false, "nearest_neighbours_Å": {"Ag–Al": 2.71, "La–Ag": 3.17}, "neighbours": {"La": "12 Ag at 3.17 to 3.59 Å and 6 Al (2 at 3.59, 2 at 3.60 and 2 at 3.68 Å)", "Ag1 and Ag2": "2 Al at 2.73 to 2.77 Å, 6 Ag at 2.82 to 2.84 Å and 4 La at 3.59 Å [icosahedron]", "Ag3": "4 Al (2 at 2.78 and 2 at 2.84 Å), 4 Ag at 2.87 Å and 4 La at 3.54 Å [distorted icosahedron]", "Ag4": "2 Al at 2.71 Å, 7 Ag at 2.82 to 3.37 Å and 3 La (2 at 3.21 and 1 at 3.28 Å)", "Ag5": "4 Al at 2.75 Å, 5 Ag (4 at 2.87 to 3.10 and 1 at 3.51 Å) and 3 La (1 at 3.17, 1 at 3.20 and 1 at 3.26 Å)", "Al1": "6 Ag (4 at 2.75 and 2 at 2.84 Å), 2 Al at 2.76 Å and 4 La at 3.59 Å [icosahedron]", "Al2": "7 Ag at 2.71 to 2.78 Å, 1 Al at 2.76 Å and 4 La (2 at 3.60 and 2 at 3.68 Å) [icosahedron]"}, "lowest_mixture_of_other_formulas": [{"formula": "LaAg3Al2", "space_group": "Cmmm", "share_of_atoms": 0.75, "formation_energy_eV_per_atom": -0.359, "structure_is_from": "the Materials Project"}, {"formula": "La14Ag51", "space_group": "P-6", "share_of_atoms": 0.194, "formation_energy_eV_per_atom": -0.253, "structure_is_from": "the Materials Project"}, {"formula": "Ag", "share_of_atoms": 0.057}], "energy_above_that_mixture_meV_per_atom": 4}, "notes_on_the_results": {"notes": ["The relaxed crystal is itself among the listed phases, one built by analogy with a form of La₂Cu₇Al₃.", "No lower state came from starting with parallel or opposed spins."]}, "run_times": {"relaxation_and_ground_state": ["The learned potential PET-MAD, first guess at the structure, which DFT may not use (12 atoms): 12 s on 4 vCPUs (AMD EPYC).", "r²SCAN single point, 3 runs (12 atoms): from 17 s (120 k-points, light settings) to 22 s (40 k-points, spin-polarised) on 4 vCPUs (AMD EPYC), summing to 57 s.", "r²SCAN single point, 9 runs: from 9 s (12 atoms, 120 k-points, spin-polarised, light settings) to 24 s (24 atoms, 64 k-points, spin-polarised, light settings) on 16 vCPUs (AMD EPYC), summing to 2.2 min.", "r²SCAN relaxation (12 atoms, 150 k-points, 5 steps): 10 s on 16 vCPUs (AMD EPYC).", "r²SCAN single point with band energies (12 atoms, 180 k-points, bands at 250 k-points): 15 s on 16 vCPUs (AMD EPYC).", "Together these used 47 vCPU-minutes."]}}